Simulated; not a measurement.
{"formula": "Cs2NaCrCl6", "space_group": "P-3m1", "property": "relaxed structure and formation energy", "method": {"name": "r²SCAN+U+rVV10 (U = 1 eV on Cr)", "program": "dft", "known_error": "On oxides and halides with a U in our tests, it missed measured formation enthalpies by 0.03 eV per atom and volumes by 2% on average. Its competing phases and elements may have used any of our builds. Put on one zero, their energies agreed within 0.13 meV per atom in nine of ten, but about one magnetic run in fifty ended in another state."}, "notes": ["A learned potential took the relaxation's first steps, and DFT finished it. No distortion of lower symmetry was looked for, except any that an order of spins or orbitals brings, so the crystal may be unstable against one.", "The hull is built from a list of measured and predicted phases of these elements, in the same method. Most of those were relaxed by a learned potential and then loosely by DFT, which in a few left the potential's cell as it was.", "The energies of the metals with a U, and of O₂, F₂ and Cl₂, each have a shift that is fitted to measured formation enthalpies.", "The formation energy is relative to bcc Cs, bcc Na, Cr's fitted energy and Cl₂'s fitted energy.", "Its gap is called direct or indirect in the zone of the magnetic cell, which is twice as large as the crystal's primitive cell and folds its bands.", "In our tests on five chlorides and bromides, the gap in r²SCAN with a U was up to 1.5 eV too narrow.", "r²SCAN+U+rVV10 can choose the wrong magnetic order, or give one to a crystal that really has none."], "values": {"formation_energy_eV_per_atom": -1.97, "energy_above_hull_meV_per_atom": 15, "band_gap_eV": 3.09, "gap_is_direct": false, "least_direct_gap_eV": 3.11, "density_g_per_cm3": 3.27, "volume_Å3_per_atom": 28.09, "magnetic_order": "antiferromagnetic", "kind_of_order_is_decided_in_this_method": true, "net_moment_μB_per_formula_unit": 0.0, "dimensions_of_bonding": 3, "is_polar": false, "nearest_neighbours_Å": {"Cr–Cl": 2.38, "Na–Cl": 2.68, "Cs–Cl": 3.57}, "neighbours": {"Cs": "12 Cl (6 at 3.57, 3 at 3.62 and 3 at 4.09 Å) [CsCl₁₂ anticuboctahedron]", "Na": "6 Cl at 2.68 Å [NaCl₆ octahedron, angles 78 to 102°]", "Cr": "6 Cl at 2.38 Å [CrCl₆ octahedron]", "Cl": "1 Cr at 2.38 Å, 1 Na at 2.68 Å and 4 Cs (2 at 3.57, 1 at 3.62 and 1 at 4.09 Å)"}, "shortest_distances_of_other_pairs_Å": {"Na–Cr": 3.19}, "lowest_mixture_of_other_formulas": [{"formula": "Cs3Cr2Cl9", "space_group": "P6_3/mmc", "share_of_atoms": 0.7, "formation_energy_eV_per_atom": -1.889, "structure_is_from": "the Materials Project"}, {"formula": "NaCl", "space_group": "Fm-3m", "share_of_atoms": 0.2, "formation_energy_eV_per_atom": -2.091, "structure_is_from": "the Materials Project"}, {"formula": "CsCl", "space_group": "Pm-3m", "share_of_atoms": 0.1, "formation_energy_eV_per_atom": -2.285, "structure_is_from": "the Materials Project"}], "energy_above_that_mixture_meV_per_atom": -2}, "structure": {"cell": {"a": 7.132, "c": 6.377}, "sites": [["Cs", "2d", "1/3", "2/3", 0.257], ["Na", "1a", 0, 0, 0], ["Cr", "1b", 0, 0, 0.5], ["Cl", "6i", 0.158, 0.842, 0.7127]], "relaxed_in": "r²SCAN+U+rVV10 (U = 1 eV on Cr)", "before_relaxation": {"source": "a calculated one from the Alexandria database", "space_group": "P-3m1", "cell": {"a": 7.41, "c": 6.718}, "sites": [["Cs", "2d", "1/3", "2/3", 0.2953], ["Na", "1a", 0, 0, 0], ["Cr", "1b", 0, 0, 0.5], ["Cl", "6i", 0.1512, 0.8488, 0.7061]]}}, "notes_on_the_results": {"notes": ["The lowest orders that were compared lie within 1 meV per magnetic atom of each other, so in this method the crystal would order only below about 10 K, if at all, unless other pairs of spins couple more strongly.", "Through its 6 Cl, Na shares faces with 2 Cr. Through its 6 Cl, Cr shares faces with 2 Na. That count leaves out Cs.", "The crystal lies 15 meV per atom above another structure of this formula, one from the Materials Project in space group Fm-3m. That structure has a formation energy of −1.986 eV per atom and 26.6 Å³ per atom, and is listed with 10 atoms in its primitive cell. On its own mesh of k-points, that structure's gap is 2.7 eV in r²SCAN+U+rVV10 (a full calculation may find another magnetic order, and a gap that differs by about 1 eV).", "Occupations of the d shells' natural orbitals, out of 1 for each spin, with U = 1 eV on Cr: Cr, majority 0.99 × 3, 0.37 × 2 and minority 0.25 × 2, 0.08 × 3."]}, "run_times": {"relaxation_and_ground_state": ["The learned potential PET-OMat, first guess at the structure, which DFT may not use (10 atoms): 9 s on 4 vCPUs (AMD EPYC).", "r²SCAN+U+rVV10 single point, 6 runs (spin-polarised): from 10 s (10 atoms, 36 k-points, light settings) to 23 s (20 atoms, 18 k-points, light settings) on 4 vCPUs (Intel Xeon), summing to 83 s.", "r²SCAN+U+rVV10 single point, 5 runs (spin-polarised): from 4 s (20 atoms, 18 k-points, light settings) to 36 s (20 atoms, 108 k-points) on 16 vCPUs, summing to 58 s.", "r²SCAN+U+rVV10 relaxation (10 atoms, 36 k-points, spin-polarised, 6 steps): 6 s on 16 vCPUs (AMD EPYC).", "r²SCAN+U+rVV10 single point (10 atoms, 3×3×3 k-mesh, light settings): 13 s on 4 vCPUs (Intel Xeon).", "r²SCAN+U+rVV10 single point with band energies, 2 runs (20 atoms, 108 k-points, spin-polarised): 18 s (bands at 47 k-points) and 79 s (bands at 61 k-points) on 16 vCPUs.", "Together these used 50 vCPU-minutes."]}}